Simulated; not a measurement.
{"formula": "AgGaSe2", "space_group": "I-42d", "property": "the electronic and static permittivities, Born charges and optical vibrations at Γ", "method": {"name": "the dielectric response, starting from the crystal as relaxed in PBE", "program": "our DFT code", "as_run": ["Our DFT code calculated the response to a field and the vibrations at Γ by perturbation theory in PBE, for the relaxed crystal. The k-mesh may be coarse for the vibrations. It wasn't refined further, since a small error in their forces would change the static permittivity by under 4%."], "in_general": "Perturbation theory gives the electronic permittivity and, except in most magnets, the Born charges. Where it can't take the ground state's functional, another stands in. Harmonic vibrations give the ions' part. Against measurements, r²SCAN's electronic permittivity was typically 5% off (HSE06's 2%), at worst 31% high or 66% low, and the top frequency 3%. Across 120 crystals, r²SCAN's static permittivity was typically 4% off below 20, and 21% above. Our DFT code gives the electrons' response and force constants. A repeat uses VASP. Our own scripts take slopes where runs give only forces or Berry phases, impose symmetry and sum rules, find the modes, and apply Gonze and Lee's formulas.", "caveats": ["In our tests r²SCAN's ε∞ was 7% above measurement in GaAs, but 29% in Cu₂O, whose band edge has d states."]}, "notes": ["Our DFT code calculated the response to a field and the vibrations at Γ by perturbation theory in PBE, for the relaxed crystal. The k-mesh may be coarse for the vibrations. It wasn't refined further, since a small error in their forces would change the static permittivity by under 4%."], "caution": "Some of these results are doubtful; see the notes after them.", "structure": {"cell": {"a": 6.046, "c": 11.263}, "sites": [["Ag", "4a", 0, 0, 0], ["Ga", "4b", 0, 0, 0.5], ["Se", "8d", 0.2787, 0.25, 0.125]], "relaxed_in": "PBE", "starting_structure": "a measured one from the Crystallography Open Database"}, "values": {"electronic_permittivity": null, "static_permittivity": null, "refractive_index": null, "birefringence": null, "lowest_optical_vibration_at_Γ_in_cm⁻¹": null, "highest_vibration_at_Γ_without_the_longitudinal_shift_in_cm⁻¹": null, "highest_vibration_at_Γ_with_the_longitudinal_shift_in_cm⁻¹": null}, "notes_on_the_results": {"notes": ["This tool's values are printed only as calculated, and are too unsure to count as results. In PBE the least direct gap is only 0.22 eV, which is under the limit that we set for relying on the response to a field. The response to a field didn't converge with the k-points. Our DFT code puts the error of ε∞ at 9.1.", "Electronic permittivity ε∞, with the ions held: 10.06 in the plane of a and b and 11.01 along c, with a mean of 10.38. Well below the gap and above the vibrations, the mean gives a refractive index of 3.221, and the birefringence is 0.147, with the higher index for a field along c. In PBE, whose gaps are usually too narrow, the least direct gap is only 0.22 eV, so the index and the figures that follow from it may be too large. In our tests r²SCAN's ε∞ was 7% above measurement in GaAs, but 29% in Cu₂O, whose band edge has d states.", "Born charges in e, as means over directions: Ag +1.32, Ga +2.75, Se −2.03 (principal values −2.97, −1.76 and −1.37).", "Static permittivity, with the ions free and the cell held: 13.4 in the plane of a and b and 14.4 along c, with a mean of 13.8. Of the 3.39 that the ions add to the mean, 0.94 comes from the vibration at 220 cm⁻¹ (kinetic energy 54% Se and 46% Ga), 0.60 from that at 222 cm⁻¹ (59% Se and 41% Ga) and 0.53 from that at 143 cm⁻¹ (72% Se and 19% Ag). The lowest vibration that adds 0.1 or more is at 27 cm⁻¹ (67% Ag and 29% Se), and adds 0.20. The polar vibrations' mean frequency, weighted by what each adds and taken over inverse squares, is 93 cm⁻¹.", "Optical vibrations at Γ, without the longitudinal shift, in cm⁻¹: 27* (×2), 52*, 55, 77* (×2), 123* (×2), 143*, 146, 147, 148* (×2), 162, 186, 220, 220* (×2), 222*, 224* (×2). Those marked * are infrared-active. The lowest one's kinetic energy is 67% Ag and 29% Se, and the highest one's 64% Ga and 36% Se. With the field that a long polar wave brings, the highest frequency in any direction is 243 cm⁻¹, and that vibration's kinetic energy is 58% Ga and 41% Se."], "on_the_method": {"caveats": ["This tool's values are printed only as calculated, and are too unsure to count as results.", "In PBE, whose gaps are usually too narrow, the least direct gap is only 0.22 eV, so the index and the figures that follow from it may be too large."]}}, "run_times": {"this_calculation": ["Our DFT code, PBE DFPT Γ-point phonons, permittivity and Born charges with their ground state (8 atoms, 200 k-points, 800-point k-mesh for the field's response in a reduced basis): 2.8 min on 16 vCPUs (Intel Xeon).", "Our DFT code, PBE DFPT permittivity and Born charges with their ground state (8 atoms, 800 k-points, 1,920-point k-mesh for the field's response in a reduced basis): 6.5 min on 32 vCPUs (Intel Xeon).", "Together these used 4.2 vCPU-hours."]}}